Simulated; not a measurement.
{"formula": "BiOCl", "space_group": "P4/nmm", "property": "relaxed structure and ground state", "method": {"name": "SCAN", "program": "VASP 6.6.1", "in_general": "The crystal is relaxed with density functional theory in VASP, a plane-wave PAW code, using SCAN, a meta-GGA functional, with spin. DFT starts from a learned potential's guess (PET-MAD or PET-OMat) where that lies near the starting structure, and from the starting structure too where the guess goes far. A few collinear magnetic orders are tried wherever a moment survives, and the relaxation keeps the starting symmetry unless such an order lowers it. All this is at 0 K, for perfectly ordered crystals, without zero-point energy, spin–orbit coupling, a Hubbard U or long-range dispersion forces. VASP gives the energies, forces and stresses, and our own optimiser moves the atoms and the cell, with the stress corrected for the finite cutoff.", "caveats": ["Spin–orbit coupling, which is left out, may narrow this gap. In our tests on 266 insulators with bismuth, pooled over methods from PBE and r²SCAN to hybrids and G₀W₀, it took 0.45 eV off the gap in the median, and up to 1.7."]}, "values": {"volume_Å3_per_atom": 18.95, "density_g_per_cm3": 7.61, "formation_energy_eV_per_atom": -1.291, "band_gap_eV": 2.89, "least_direct_gap_eV": 3.33, "magnetic_order": "none"}, "structure": {"origin_choice": 2, "cell": {"a": 3.89, "c": 7.512}, "sites": [["Bi", "2c", 0.25, 0.25, 0.1677], ["O", "2a", 0.75, 0.25, 0], ["Cl", "2c", 0.25, 0.25, 0.6527]], "relaxed_in": "SCAN", "starting_structure": "a measured one from the Crystallography Open Database", "before_relaxation": {"space_group": "P4/nmm", "origin_choice": 2, "cell": {"a": 3.886, "c": 7.349}, "sites": [["Bi", "2c", 0.25, 0.25, 0.171], ["O", "2a", 0.75, 0.25, 0], ["Cl", "2c", 0.25, 0.25, 0.6472]]}}, "measured": ["Measured at an unlisted temperature: a = 3.886 Å and c = 7.349 Å (Biswas et al., Crystal Growth & Design, 2013; COD 4509949). The relaxed volume is 2.4% larger. In the measured cell, the relaxed fractional coordinates put every atom within 0.04 Å of its measured place."], "notes_on_the_results": {"notes": ["Relaxed BiOCl: space group P4/nmm, 6 atoms in the primitive cell, 18.95 Å³ per atom, 7.61 g/cm³", "Neighbours: Bi has 4 O at 2.32 Å and 5 Cl (4 at 3.06 and 1 at 3.64 Å) [1 more Cl at 3.87 Å]. O has 4 Bi at 2.32 Å. Cl has 5 Bi (4 at 3.06 and 1 at 3.64 Å). The shortest Bi–Bi distance is 3.73 Å.", "The strongest bonds, judged by their lengths, form layers, and the shortest contact between those is Cl–Cl at 3.58 Å.", "Formation energy: −1.291 eV per atom, from rhombohedral Bi (space group R-3m), O₂ molecules and Cl₂ molecules.", "Magnetism: no moments survive from a start with parallel spins.", "Band gap (SCAN): 2.89 eV, indirect, from a point near k = (0.41, 0, 0.49) to Z. The least direct gap is 3.33 eV, at Z. Spin–orbit coupling, which is left out, may narrow this gap. In our tests on 266 insulators with bismuth, pooled over methods from PBE and r²SCAN to hybrids and G₀W₀, it took 0.45 eV off the gap in the median, and up to 1.7. Here k is in the reciprocal axes of the conventional cell."]}, "run_times": {"this_calculation": ["VASP, SCAN single point (6 atoms, 75 k-points, spin-polarised, light settings): 89 s on 4 vCPUs (AMD EPYC).", "The learned potential PET-OMat, finite-difference Hessian to precondition DFT's relaxation, 2 runs (6 atoms): 9 to 10 s each on 4 vCPUs.", "VASP, SCAN relaxation, 2 runs (6 atoms): 4.1 min (75 k-points, 5 steps) and 4.7 min (192 k-points, 3 steps) on 4 vCPUs (AMD EPYC).", "VASP, SCAN single point with band energies (6 atoms, 72 k-points, bands at 152 k-points): 7.5 min on 4 vCPUs (AMD EPYC).", "Together these used 73 vCPU-minutes."]}}